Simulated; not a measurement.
{"title": "β-hydride elimination, on α-cristobalite SiO₂(101) with 4.9 single silanols per nm²: first Hf(MeCp)₂Me(OMe) binds at O–H and loses Me as CH₄; and in this step the grafted group's OMe gives a hydrogen to the central atom and leaves", "sort": "β-hydride elimination", "process": "Steps of this sort occur in a precursor's thermal decomposition, as in chemical vapour deposition. These molecules and this surface are one of many combinations that were calculated for comparison, and need not be a working process.", "equation": "O–Hf(MeCp)₂(OMe)* → O–HfH(MeCp)₂* + H₂C=O", "notation": "A star marks what is bound to the surface. The atoms before a grafted atom count the surface's hydrogens that its ligands have taken, and it may be bonded to more. MeCp is methylcyclopentadienyl, Me is methyl and OMe is methoxo.", "surface": "α-cristobalite SiO₂(101) with 4.9 single silanols per nm², carrying the product of O–H* + Hf(MeCp)₂Me(OMe) → O–Hf(MeCp)₂(OMe)* + CH₄. Its Hf atom is bonded to one O of the face's own", "molecules": ["Hf(MeCp)₂Me(OMe), methoxo(methyl)bis(methylcyclopentadienyl)hafnium"], "series": [{"series": "on α-cristobalite SiO₂(101) with 4.9 single silanols per nm²: first M(MeCp)₂Me(OMe) binds at O–H and loses Me as CH₄; and in this step the grafted group's OMe gives a hydrogen to the central atom and leaves", "what_changes": "the central atom M", "here": "Hf"}], "method": {"slab": "The slab was cut from the bulk crystal, with two sheets of tetrahedra. Its lowest layers are held at the bulk's places, and their cut bonds are capped with H. Its top was annealed with the learned potential PET-MAD-S 1.6, and r²SCAN+rVV10 then chose among several forms. The cell has r²SCAN+rVV10's own lattice constants. For this record DFT relaxed all but the 40 held atoms of the slab's 143 (HfSi₃₂C₁₃H₃₂O₆₅), in a periodic cell of 12.86 by 12.86 Å at 99° (1.63 nm²) that is 25 Å high.", "dft": "Plane-wave PAW DFT in our DFT code, with a cutoff of 540 eV (around which the plane waves fade out), the Γ point alone, Gaussian smearing of 0.01 eV and a dipole correction. Each gas is one molecule in a box, at the same cutoff. Structures were converged on r²SCAN+rVV10's own forces, to 0.03 eV/Å unless a doubt says otherwise, by our optimiser, in which a learned potential only chooses the next point. Each energy is then a single point with a search for lower electronic states, magnetic ones included. The values in HSE06-D3(BJ), rev-vdW-DF2, RPBE and ωB97M-V are such single points on r²SCAN+rVV10's structures, and not those methods' own minima or saddles. RPBE has no dispersion term, so can put a state that dispersion binds, as it does a large adsorbed molecule, far too high.", "search": "Paths were searched with the potential PET-MAD (PET-MAD-S 1.6, learned from r²SCAN without spin), with D3(BJ) added. From 1 choice of reacting atoms it relaxed 247 poses with the bonds half made, tried to climb from 43 of them to saddles, and drove the bonds from 20 other starts, and found 24 paths, repeats included. A second learned potential made 127 further searches for saddles. 5 of the lowest paths were then tried in DFT. The record gives one that runs downhill from the gas if there is one, and otherwise the lowest, preferring those without side reactions. Each saddle has a negative curvature in DFT, and was followed down on both sides. A lower path, or another reaction altogether, may exist.", "zero_point_terms": "They are harmonic, from the vibrations of 6 atoms at and around the reacting bonds, with all the others held. Each is for r²SCAN+rVV10's own states, and needn't suit a method whose value is between others.", "warnings": "The optimiser's points go through the program's interface for dynamics, which can warn of a trajectory's energy whenever the search jumps to an unrelated structure. A real change of electronic state at a given structure shows against its single point, and is then listed as a doubt."}, "known_errors": ["This sort of step hasn't been checked against measurements. Where 17 of our saddles' energies from the gas were set against experiments, mostly for small molecules on silicon and metals, r²SCAN+rVV10 was off by 0.38 eV on average (70% of their mean size), and too low in 16. On the same structures the error was 0.30 eV (55%) in rev-vdW-DF2, 0.28 eV (51%) in RPBE.", "In 97 random steps of this kind, searched with one potential, a second search with twice the tries found a path more than 0.1 eV lower, or one with no barrier, in 16, where barriers averaged 0.9 eV. Three slower ones hadn't ended, and neither search can find a mechanism that wasn't among its routes.", "On our structures, mostly of non-metals, VASP's single points repeated 133 of r²SCAN+rVV10's barriers to 0.008 eV on average (1% of their mean size), and 159 reaction energies to 0.012 eV (1%). A finer k-mesh moved such values by under 0.01 eV on average (under 1%), and by 0.17 eV at most.", "Energies are electronic ones, extrapolated to no smearing, with no zero-point, thermal or entropy terms and no spin–orbit coupling. They hold for this slab and coverage, and the slab's size wasn't varied for this case."], "reacting_bonds": {"site_and_mechanism": "from a CH₃ bonded to one O", "bonds_to_form": ["Hf112–H142"], "bonds_to_break": ["C139–H142"], "bonds_free_to_break_or_stay": ["Hf112–O140"]}, "outcome": "One saddle was found on the path.", "values": [{"quantity": "barrier", "definition": "The energy of the saddle less that of the surface before the step. The path itself starts 0.23 eV above the latter, and no barrier between those two was calculated.", "eV": null}, {"quantity": "reverse barrier", "definition": "The energy of the saddle less that of the path's end.", "eV": null}, {"quantity": "reaction energy", "definition": "The energy of the products apart less that of the surface before the step. It's negative where the step releases energy. The surface after was relaxed from this path's end, and may not be in its lowest form.", "eV": {"r²SCAN+rVV10": 2.66, "HSE06-D3(BJ)": 2.51, "rev-vdW-DF2": 2.41, "RPBE": 1.67, "ωB97M-V": 2.54}, "agreement": "The slab's 4 methods with dispersion agree on the sign, and span 0.25 eV, or 9% of r²SCAN+rVV10's value. RPBE, without dispersion, has the same sign as r²SCAN+rVV10.", "zero_point_term_to_add_eV": {"r²SCAN+rVV10": -0.24}}, {"quantity": "reaction energy before anything leaves", "definition": "The energy of the path's end less that of the surface before the step.", "eV": {"r²SCAN+rVV10": 2.41, "HSE06-D3(BJ)": 2.28, "rev-vdW-DF2": 2.21, "RPBE": 1.75, "ωB97M-V": 2.3}, "agreement": "The slab's 4 methods with dispersion agree on the sign, and span 0.20 eV, or 8% of r²SCAN+rVV10's value. RPBE, without dispersion, has the same sign as r²SCAN+rVV10.", "zero_point_term_to_add_eV": {"r²SCAN+rVV10": -0.2}}, {"quantity": "desorption energy of what leaves", "definition": "The energy of the products apart less that of the path's end. It includes the surface's relaxation afterwards, and no barrier to it was searched for.", "eV": {"r²SCAN+rVV10": 0.25, "HSE06-D3(BJ)": 0.23, "rev-vdW-DF2": 0.2, "RPBE": -0.08, "ωB97M-V": 0.24}, "agreement": "The slab's 4 methods with dispersion agree on the sign, and span 0.05 eV, or 20% of r²SCAN+rVV10's value. RPBE, without dispersion, has the opposite sign to r²SCAN+rVV10.", "zero_point_term_to_add_eV": {"r²SCAN+rVV10": -0.04}}], "notes": ["A separate search over sites and conformers found no product of this equation alone that lies more than 0.05 eV below this path's.", "No rate is given, since the barrier or the vibrations that were calculated don't support one."], "states": {"about": "All of these are r²SCAN+rVV10's, unless a key names another method. An atom's number is its place in the cell, and a bonded neighbour is any atom within about 1.3 times the sum of the covalent radii, which at a saddle can be a mere contact. Energies count from the surface before the step, with any arriving gas far away. An imaginary wavenumber is from DFT's curvature along a direction that the optimiser's model gave, so its size is a lower limit. Stiff vibrations are the harmonic ones above 1300 cm⁻¹, of the atoms around the reacting bonds alone. A slab's gap and edges are those of the whole thin slab at its k-points, surface states and underside included, so they aren't the material's own. Where a molecule has no bound empty level, its LUMO is a state of its box. The dipole is the whole cell's, and is positive where its positive end is on top.", "in_order": [{"state": "the surface before the step", "is": "a minimum", "energy_eV": 0.0, "lengths_Å": {"Hf112–H142": 3.37, "C139–H142": 1.1, "Hf112–O140": 2.03}, "stiff_vibrations_per_cm": [1480, 1492, 1497, 2981, 3052, 3069], "bonded_neighbours_Å": {"Hf112": "O105 1.99, O140 2.03, 10 C at 2.49 to 2.60", "C139": "H141 1.09, H143 1.09, H142 1.10, O140 1.42", "O140": "C139 1.42, Hf112 2.03", "H142": "C139 1.10"}, "bader_charges_e": {"Hf112": 2.39, "C139": 0.57, "O140": -1.24, "H142": -0.02}, "gap_eV": {"r²SCAN+rVV10": 4.05, "HSE06-D3(BJ)": 4.87}, "band_edges_from_the_vacuum_eV": {"r²SCAN+rVV10": {"highest_filled": -5.4, "lowest_empty": -1.35}, "HSE06-D3(BJ)": {"highest_filled": -5.83, "lowest_empty": -0.96}}, "dipole_e_Å": 0.65}, {"state": "the path's start", "is": "a minimum", "energy_eV": 0.23, "lengths_Å": {"Hf112–H142": 3.43, "C139–H142": 1.1, "Hf112–O140": 1.97}}, {"state": "the saddle", "is": "a saddle", "energy_eV": 2.76, "lengths_Å": {"Hf112–H142": 1.93, "C139–H142": 1.87, "Hf112–O140": 2.89}, "angles_deg": {"C139–H142–Hf112": 107, "O140–Hf112–H142": 60}, "imaginary_wavenumber_per_cm": 141, "stiff_vibrations_per_cm": [1442, 1524, 1677, 2935, 3000], "bonded_neighbours_Å": {"Hf112": "H142 1.93, O105 2.00, 10 C at 2.47 to 2.59", "C139": "H143 1.10, H141 1.10, O140 1.23", "O140": "C139 1.23", "H142": "Hf112 1.93"}, "bader_charges_e": {"Hf112": 2.28, "C139": 0.99, "O140": -1.23, "H142": -0.49}, "gap_eV": {"r²SCAN+rVV10": 3.99, "HSE06-D3(BJ)": 4.86}, "dipole_e_Å": 0.33}, {"state": "the path's end", "is": "a minimum", "energy_eV": 2.41, "lengths_Å": {"Hf112–H142": 1.88, "C139–H142": 3.57, "Hf112–O140": 4.92}, "stiff_vibrations_per_cm": [1531, 1561, 1802, 2867, 2930], "bonded_neighbours_Å": {"Hf112": "H142 1.88, O105 1.98, 10 C at 2.45 to 2.56", "C139": "H143 1.11, H141 1.11, O140 1.20", "O140": "C139 1.20", "H142": "Hf112 1.88"}, "bader_charges_e": {"Hf112": 2.25, "C139": 1.09, "O140": -1.15, "H142": -0.55}, "gap_eV": {"r²SCAN+rVV10": 3.75, "HSE06-D3(BJ)": 4.78}, "dipole_e_Å": 0.29}, {"state": "the surface after the step", "is": "a minimum", "lengths_Å": {"Hf112–H142": 1.87}, "stiff_vibrations_per_cm": [1597], "bonded_neighbours_Å": {"Hf112": "H142 1.87, O105 1.97, 10 C at 2.45 to 2.56", "H142": "Hf112 1.87"}, "bader_charges_e": {"Hf112": 2.25, "H142": -0.54}, "gap_eV": {"r²SCAN+rVV10": 4.09, "HSE06-D3(BJ)": 4.93}, "band_edges_from_the_vacuum_eV": {"r²SCAN+rVV10": {"highest_filled": -5.83, "lowest_empty": -1.74}, "HSE06-D3(BJ)": {"highest_filled": -6.28, "lowest_empty": -1.35}}, "dipole_e_Å": 0.61}, {"state": "the leaving gas", "is": "a molecule of CH₂O", "stiff_vibrations_per_cm": [1532, 1812, 2859, 2907], "bonded_neighbours_Å": {"C139": "H143 1.11, H141 1.11, O140 1.20", "O140": "C139 1.20"}, "bader_charges_e": {"C139": 1.1, "O140": -1.14}, "homo_lumo_gap_eV": {"r²SCAN+rVV10": 4.22, "HSE06-D3(BJ)": 5.66}}]}, "structures": {"about": "Positions in Å of the reacting groups and the atoms that hold them, with the vacuum along +z. The slab is periodic in its plane, so two bonded atoms may be printed a cell apart. The minima and saddles are r²SCAN+rVV10's.", "the path's start": "Hf112 5.10 12.00 16.20; C139 4.20 14.93 15.54; O140 4.07 13.67 16.16; H141 3.31 15.54 15.76; H142 4.28 14.83 14.45; H143 5.08 15.47 15.90", "the saddle": "Hf112 4.37 12.26 16.22; C139 1.56 13.16 16.97; O140 2.23 13.06 18.00; H141 0.91 12.35 16.61; H142 2.64 12.76 15.51; H143 1.37 14.15 16.52", "the path's end": "Hf112 4.22 12.30 16.08; C139 -0.60 14.00 16.73; O140 -0.08 13.96 17.81; H141 -0.55 13.14 16.02; H142 2.53 12.86 15.46; H143 -1.16 14.88 16.38"}, "run_times": ["search for the lowest product with the learned potential PET-MAD and D3(BJ), 2 runs (143 to 148 atoms): 695 to 984 s each on 16 vCPUs (AMD EPYC).", "first guesses at the step's saddles with the learned potential PET-MAD and D3(BJ), 2 runs (143 to 148 atoms): 360 to 516 s each on 16 vCPUs (AMD EPYC).", "relaxations with a learned potential, and not DFT, 2 runs (139 to 143 atoms): 18 to 22 s each on one shared H100.", "checks of the proposed structures with the learned potential PET-MAD and D3(BJ), 3 runs (143 to 148 atoms): 103 to 285 s each on 8 vCPUs (AMD EPYC).", "r²SCAN+rVV10 relaxation in our DFT code, with the learned potential PET-MAD choosing the steps, 11 runs (112 to 143 atoms): 32 to 306 s each on 16 vCPUs (AMD EPYC, Intel Xeon).", "r²SCAN+rVV10 single point in our DFT code, with a search for lower electronic states, 14 runs (112 to 143 atoms): 43 to 345 s each on 16 vCPUs (AMD EPYC, Intel Xeon, Intel Xeon 6975P-C).", "r²SCAN+rVV10 relaxation of a molecule in our DFT code, with the learned potential PET-MAD choosing the steps (36 atoms): 151 s on 16 vCPUs (AMD EPYC).", "r²SCAN+rVV10 single point of a molecule in our DFT code, with a search for lower electronic states (36 atoms): 60 s on 16 vCPUs (AMD EPYC).", "search for the step's paths with the learned potential PET-MAD and D3(BJ) (143 atoms): 2,958 s on 16 vCPUs (AMD EPYC).", "searches for saddles and their ends with a learned potential, and not DFT, 3 runs (143 atoms): 8 to 80 s each on one shared H100.", "turning groups about their bonds, with no energies: 3 s on 4 vCPUs (AMD EPYC).", "r²SCAN+rVV10 search for saddles and their ends in our DFT code, with the learned potential PET-MAD choosing the steps (143 atoms): 17,925 s on 16 vCPUs (Intel Xeon).", "r²SCAN+rVV10 relaxation of a molecule in our DFT code, with the learned potential PET-MAD choosing the steps (4 atoms): 15 s on 8 vCPUs (AMD EPYC).", "r²SCAN+rVV10 single point of a molecule in our DFT code, with a search for lower electronic states (4 atoms): 15 s on 8 vCPUs (AMD EPYC).", "rev-vdW-DF2 single point of a molecule in our DFT code, with a search for lower electronic states (4 atoms): 11 s on 8 vCPUs (AMD EPYC).", "RPBE single point of a molecule in our DFT code, with a search for lower electronic states (4 atoms): 5 s on 8 vCPUs (AMD EPYC).", "HSE06-D3(BJ) single point of a molecule in our DFT code, with a search for lower electronic states (4 atoms): 11 s on 8 vCPUs (AMD EPYC).", "ωB97M-V single point of a molecule in our DFT code, with a search for lower electronic states (4 atoms): 31 s on 8 vCPUs (AMD EPYC).", "rev-vdW-DF2 single point in our DFT code, with a search for lower electronic states (143 atoms): 125 s on 16 vCPUs (AMD EPYC 9755).", "RPBE single point in our DFT code, with a search for lower electronic states (143 atoms): 48 s on 16 vCPUs (Intel Xeon).", "HSE06-D3(BJ) single point in our DFT code, with a search for lower electronic states (143 atoms): 316 s on 16 vCPUs (Intel Xeon).", "ωB97M-V single point in our DFT code, with a search for lower electronic states (143 atoms): 902 s on 16 vCPUs (AMD EPYC).", "rev-vdW-DF2 single points on 3 structures in our DFT code, with a search for lower electronic states (143 atoms): 124 s on 16 vCPUs (AMD EPYC).", "RPBE single points on 3 structures in our DFT code, with a search for lower electronic states (143 atoms): 165 s on 16 vCPUs (AMD EPYC).", "HSE06-D3(BJ) single points on 3 structures in our DFT code, with a search for lower electronic states (143 atoms): 718 s on 16 vCPUs (AMD EPYC).", "ωB97M-V single points on 3 structures in our DFT code, with a search for lower electronic states (143 atoms): 2,874 s on 16 vCPUs (AMD EPYC).", "r²SCAN+rVV10 force constants by finite differences in our DFT code, 4 runs (139 to 143 atoms): 98 to 785 s each on 16 vCPUs (AMD EPYC, Intel Xeon).", "r²SCAN+rVV10 force constants by finite differences in our DFT code (4 atoms): 43 s on 8 vCPUs (AMD EPYC)."]}